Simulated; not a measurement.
{"step": "TiCpCl2* → TiCl2* + (Cp)*", "abbreviations": {"Cp": "cyclopentadienyl, C5H5"}, "face": "C54-TiSi₂(111)", "about": "Part of a network of reactions for the thermal atomic layer deposition of TiSi2 on itself. The slab was cut from the crystal at rev-vdW-DF2's lattice (a = 4.805, b = 8.267, c = 8.541 Å), and is 6.9 Å thick, with its lowest 42% of atoms held and Si outermost. In rev-vdW-DF2 it had the lowest surface energy of 26 endings of 9 low-index faces that aren't polar, each in its smallest cell, at chemical potentials midway between those of the film's equilibria with its two neighbouring solids. In rev-vdW-DF2's tests of this slab with Cl, CO and an adatom, a finer k-mesh than the energies' moved an energy of adsorption by up to 0.01 eV (1.1%), a wider cell (where the site was the same) by 0.006 eV (0.5%), and more held layers by 0.04 eV (3.5%), where the percentages are of those energies' mean size. The film is taken to be this form of the crystal, though it may grow in another, or be amorphous.", "method": "Plane-wave PAW DFT in our DFT code. rev-vdW-DF2 made the structures and vibrations, from starts that learned potentials proposed, and r²SCAN+rVV10, optB88-vdW and RPBE are single points on those structures. optB88-vdW is close kin to rev-vdW-DF2, so their agreement shows little, and RPBE has no dispersion, so it binds large fragments too weakly. A star marks what is adsorbed. Each fragment is alone in its cell on a clean face, where a film that grows is crowded and rough. Energies are electronic, with no zero-point energy unless they say so. The slab is Ti24Si48, with its lowest 30 atoms held, in a cell of 1.36 nm² by 25 Å, with a dipole correction. Its k-mesh is 2×2 shifted for structures and 3×3 for energies, which are extrapolated from a Gaussian smearing of 0.2 eV. Each energy had a search for lower electronic states. rev-vdW-DF2's also tested for a magnet, and the other methods have spin only where it found one. Wavenumbers are with the slab held still, so by the reduced mass the stretch of a bond to one of its atoms is too low, by up to about half where that atom is much the lighter. Reactants and products are each at their lowest found, and apart, from runs that aren't among those timed here. Atoms count as bonded within 1.22 times the sum of their covalent radii plus 0.1 Å, and hollows of different stacking aren't told apart.", "search": "The learned potential PET-MAD began 32 scans, and refined the lowest, which it also tried at 24 other places. Another learned potential climbed from 32 copies of the lowest tops. DFT tried 3 of the lowest paths, and a lower one may exist. Moves between sites and conformers are taken to be faster than the step. One calculator jumped between all these structures, which is the likely cause of any warning on its trajectory's energy.", "known_errors": ["Against 15 barriers of small molecules on Ru, Rh, Ir and NiAl, derived from measurements (three are those of functionals that match molecular beams, one of them RPBE), the mean absolute error was 0.41 eV (46% of the mean size) in rev-vdW-DF2, 0.50 (55%) in r²SCAN+rVV10, 0.35 (39%) in optB88-vdW and 0.16 (18%) in RPBE. On average rev-vdW-DF2 put the 7 from the gas 0.56 eV (77%) too low, the 5 splittings on the surface 0.29 eV (31%) too low and the 3 recombinations 0.28 eV (22%) too high. In rev-vdW-DF2, 29 differences between them of over 0.2 eV (0.87 on average) were 58% off, and 86% had the right sign. So rev-vdW-DF2 missed our pass mark (0.2 eV and 25%, with differences under 50% off and 85% right in sign). RPBE met it. Trends between faces are barely tested. No measured case had a halogen, a precursor or a large ligand, or was on Mo or a silicide.", "In all 26 whole reactions that were checked against tabulated enthalpies (of metal halides, carbonyls and RuO₄), all four methods put the way from the gaseous precursor to the film too far uphill, by a mean 1.6 to 1.9 eV a molecule (47% to 57% of the mean size). Their spread doesn't show this error, and how it's shared among the steps is unknown.", "A random 162 steps were searched again on PET-MAD alone, about three times as hard and from another seed. In rev-vdW-DF2 its top was over 0.1 eV lower (about 14% of a typical barrier) in 24, and that much higher in 11. Only 10 of the lower ones were converged saddles that lead to the products, and those were at most 0.5 eV lower.", "As a test of the program alone, VASP made r²SCAN+rVV10 single points on the same structures for 1099 steps of smaller fragments without spin. Its barriers differed from our DFT code's by a mean 0.004 eV (0.6% of their mean size), and by at most 0.03."], "outcome": "The top is a saddle that was converged on DFT's forces, with a negative curvature along its mode. DFT relaxations from its two sides gave the structures before and after it. Those could stop at 0.05 eV/Å, so either may be a shelf and no true minimum. The saddle's mode hardly changes the reacting Ti–C distance, so it's mainly another motion, such as a turn, a slide or an approach to the slab.", "top_above_the_reactants_eV": {"rev-vdW-DF2": 1.05, "r²SCAN+rVV10": 1.09, "optB88-vdW": 1.02, "RPBE": 1.1, "range": "0.08 eV, 8% of their mean size (0.07 eV without RPBE)"}, "reaction_energy_eV": {"rev-vdW-DF2": 0.46, "r²SCAN+rVV10": 0.56, "optB88-vdW": 0.41, "RPBE": 0.41, "range": "0.15 eV, 33% of their mean size (0.15 eV without RPBE)", "signs": "agree"}, "rates": {"about": "By transition-state theory, at kT/h over the highest in free energy of the top and the two sides, with no tunnelling, diffusion or count of equivalent paths. Where two fragments meet, a constant is per site, and is to be multiplied by both coverages. The adsorbate's atoms vibrate harmonically on a rigid slab, with imaginary modes and those under 50 cm⁻¹ raised to that, which understates the entropy of what is loosely bound.", "°C": [200, 300, 400], "forward": {"rev-vdW-DF2_zero_point_change_to_the_top_eV": -0.07, "rev-vdW-DF2_prefactor_over_the_top_at_300_°C_per_s": "8.9e+12", "log10_rate_constant_per_s": {"rev-vdW-DF2": [2.5, 4.4, 5.7], "r²SCAN+rVV10": [2.0, 4.0, 5.4], "optB88-vdW": [2.7, 4.6, 5.9], "RPBE": [2.0, 3.9, 5.3], "range": [0.7, 0.7, 0.6], "range_without_RPBE": [0.7, 0.6, 0.5]}}, "backward": {"rev-vdW-DF2_zero_point_change_to_the_top_eV": -0.05, "rev-vdW-DF2_prefactor_over_the_top_at_300_°C_per_s": "5.6e+12", "log10_rate_constant_per_s": {"rev-vdW-DF2": [7.1, 8.1, 8.8], "r²SCAN+rVV10": [7.7, 8.6, 9.3], "optB88-vdW": [6.8, 7.8, 8.6], "RPBE": [6.0, 7.2, 8.1], "range": [1.7, 1.4, 1.2], "range_without_RPBE": [0.9, 0.8, 0.7]}}}, "in_rev-vdW-DF2": {"apart": {"TiCpCl2*": "Ti to 2 Si and 1 Ti; Cl to 1 Ti", "TiCl2*": "Ti to 4 Si and 2 Ti; Cl to 1 Ti", "(Cp)*": "C to 1 Ti (×5)"}, "along_the_path": {"before": {"eV_against_the_top_on_the_structures_mesh": -1.04, "parting_Ti1–C2_Å": 2.33, "bonded": "Ti to 2 Si; Cl to 1 Ti"}, "top": {"eV_against_the_top_on_the_structures_mesh": 0.0, "parting_Ti1–C2_Å": 2.19, "bonded": "Ti to 2 Si; Cl to 1 Ti"}, "after": {"eV_against_the_top_on_the_structures_mesh": -0.33, "parting_Ti1–C2_Å": 3.68, "bonded": "Ti to 4 Si and 2 Ti; C to 1 Si; Cl to 1 Ti"}}, "at_the_top": {"bonds_to_the_slab_Å": {"Ti1–Si(s)": [2.59, 2.6], "Cl12–Ti(s)": [2.76]}, "own_bonds_Å": {"Ti1–C2": 2.19, "C2–C4": 1.44, "C4–C6": 1.41, "C6–C8": 1.42, "C2–C10": 1.43, "C8–C10": 1.41, "Ti1–Cl12": 2.33, "Ti1–Cl13": 2.24}, "bader_charge_e": -0.04, "bader_charges_e": {"Ti1": 1.58, "C2": -0.28, "C4": -0.11, "C6": -0.06, "C8": -0.1, "C10": -0.09, "Cl12": -0.64, "Cl13": -0.59}, "work_function_eV": {"clean": 4.68, "with_it": 4.59}, "d_band_centre_of_the_bonded_atoms_when_clean_eV": 1.13, "largest_move_of_a_slab_atom_Å": 0.23, "wavenumbers_cm-1": "49i 51 59 66 83 90 102 108 115 127 131 196 309 327 391 577 602 694 714 747 812 815 835 868 989 997 1044 1050 1108 1236 1324 1328 1403 1417 3063 3109 3120 3133 3144", "structure_Å": "Ti1 0.00 0.00 1.55; C2 0.23 -1.43 3.19; H3 -0.34 -0.81 3.89; C4 1.67 -1.43 3.09; H5 2.34 -0.66 3.48; C6 2.06 -2.65 2.51; H7 3.09 -2.96 2.32; C8 0.90 -3.41 2.23; H9 0.88 -4.43 1.85; C10 -0.23 -2.66 2.62; H11 -1.27 -2.98 2.56; Cl12 -2.28 0.35 1.88; Cl13 0.92 1.86 2.40; Si(s) -0.63 -0.86 -0.82; Si(s) 1.79 -1.09 0.03; Ti(s) -2.63 0.69 -0.84"}}, "notes_on_the_results": {"doubts": ["(Cp)* moves an atom of the slab by 1.39 Å, so it doesn't simply lie on the face as that was cut."]}, "run_times": ["a search for a fragment's poses with the learned potential PET-MAD (85 atoms): 557 s on 16 vCPUs (AMD EPYC).", "a search for a step's saddles with the learned potential PET-MAD (85 atoms): 1,638 s on 16 vCPUs (AMD EPYC).", "rev-vdW-DF2 search for a saddle and its ends in our DFT code, with the learned potential PET-MAD choosing the steps, 2 runs (85 atoms): 1,123 to 1,322 s each on 16 vCPUs (AMD EPYC, Intel Xeon).", "rev-vdW-DF2 relaxation of a slab in our DFT code (72 atoms): 25 s on 16 vCPUs (AMD EPYC).", "rev-vdW-DF2 single point on a slab in our DFT code, with a search for lower electronic states, 3 runs (72 to 85 atoms): 14 to 780 s each on 16 vCPUs (AMD EPYC, Intel Xeon).", "r²SCAN+rVV10 single point on a slab in our DFT code, with a search for lower electronic states, 2 runs (72 to 85 atoms): 85 to 185 s each on 16 vCPUs (AMD EPYC, Intel Xeon).", "optB88-vdW single point on a slab in our DFT code, with a search for lower electronic states, 2 runs (72 to 85 atoms): 27 to 36 s each on 16 vCPUs (AMD EPYC).", "RPBE single point on a slab in our DFT code, with a search for lower electronic states, 2 runs (72 to 85 atoms): 19 to 34 s each on 16 vCPUs (AMD EPYC).", "searches for saddles and their ends with a learned potential, and not DFT (85 atoms): 29 s on one shared H100.", "rev-vdW-DF2 force constants of an adsorbate by finite differences in our DFT code, 3 runs (85 atoms): 510 to 1,612 s each on 16 vCPUs (AMD EPYC, Intel Xeon)."]}